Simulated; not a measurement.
{"series": "XPS shifts: pairs of H in oxygen vacancies in amorphous In–Ga–Zn oxides in which Zn is 1/4 of the cations", "what_changes": "how much of the rest is Ga, in place of In, and the rate of cooling where the members' names differ in it", "about": "These values are gathered from the members' own records, and the series may have further members that aren't given here. A pair of members is compared in the methods that have both. The methods disagree on it if two put it in opposite orders, each by more than any stated margin, and it's otherwise too close to tell if one is within that margin. Signs are counted likewise. A percentage is null where the mean size is within the margin. Agreement between methods doesn't show that they're right.", "quantities": [{"quantity": "the mean over a film of the Ga 2p shift of the nearest metal to an H on metal at charge 0, with the hole, in eV", "methods_and_checks": ["Plane-wave PAW DFT in VASP 6.6.1, with the potentials In_d, Ga_d_GW, Zn, O and H, at 450 eV, in a periodic amorphous cell of about 72 metal atoms, made self-consistent at the one k-point (¼, ¼, ¼). Each run begins with a rough one in PBEsol, which in a charged cell gives a BRMIX warning, as it starts from neutral atoms. Every run is a single point at a structure that r²SCAN relaxed in our DFT code, in a cell that a learned potential had quenched. A defect's structure is a minimum from a search about one site. It needn't be the lowest there, nor its charge the stable one. The cell has one defect for about 100 O, and a uniform background cancels any charge. Its O are matched to the perfect film's by the least movement, which also names any vacant site, and a distance from the defect is from the nearest of that site and its H. r²SCAN and LAK are meta-GGAs, and HSE06 is a screened hybrid. A shift is a core electron's binding energy, as XPS sees it, less its element's mean in the perfect cell. An initial-state shift has no hole, and is that of the depth of r²SCAN's 1s level, for the metals too. A shift with the hole comes from the cost in total energy of taking an electron from one atom's O 1s, In 3d, Ga 2p or Zn 2p shell and out of the cell, while the valence electrons relax, without spin, and the atoms and the other core electrons are held. That cost less the 1s level's depth is set against its mean over eight O, or two atoms of that metal, drawn at random from the perfect cell, and the difference is added to the initial-state shift. A defect's cell is aligned with the perfect one on the levels of the half of the atoms that lie furthest from the defect. The atoms described are any hydroxyl's O, the nearest metal to any H on metal and, where electrons are trapped, the nearby metal or pair of metals whose spheres gain most s electrons in r²SCAN. Beside an H, those must also match the metals that hold the electrons in our DFT code. If that leaves no O or no metal, the most changed one is added, which is that within 4 Å whose 1s level the defect moves most, up or down. In, Ga and Zn count as bonded to O within 2.65, 2.35 and 2.5 Å, and to H within 2.45, 2.2 and 2.25, and H to O within 1.3. An initial-state shift can have the wrong sign beside a defect: in our first 450 or so defects, r²SCAN's hole added 0.4 to 1.0 eV at a hydroxyl, and took 0.3 to 1.0 eV from a metal with trapped electrons, 0.2 ± 0.1 from a hydride's metal and 0.1 ± 0.2 from an O beside a vacancy. Beside a charged defect that was alone, with no free carriers, the shifts would be roughly 0.2 eV higher for each positive charge and lower for each negative one, which can be 100% of them, and that isn't added. The few drawn atoms leave the zero of the shifts with a hole unsure by about 0.04 eV, or 8% of a shift of 0.5 eV. In five defects' cells, a cutoff of 600 eV or four k-points moved r²SCAN's shifts by at most 0.01 eV, or 2% of their mean size. Between gases, such shifts were within about 5% of those of PySCF with all electrons, though each metal had only two or three gases. No larger cell was tried, and no second code has repeated a film. Against hydroxyls' measured O 1s shifts in eight crystalline hydroxides and oxyhydroxides, r²SCAN's were 14% (0.16 eV) off on average, mostly too small, which passes our bar of 25%. LAK's and HSE06's were 12% off. In amorphous InGaZnO₄, ZnGa₂O₄ and ZnAl₂O₄, seven separations of O 1s from a metal's line, less the same in that metal's own oxide, were 92% (0.23 eV) off in r²SCAN, which misses that bar, though the sources themselves scatter by 0.1 to 0.3 eV. The shifts of metal–metal bonds in GaSe and InSe had the right sign and were 33% too small, but are too few for a test. No shift at a vacancy or a hydride was checked. Sites with no such form, which can be most of them, give no value. Two sites that lead to one form count once, and a quantity is over those that have it in all its methods. The methods share their atoms, so they can agree on a difference that is only the sample's scatter."], "members": [{"member": "In:Ga:Zn = 2:1:1, cooled at 10 K/ps", "note": "Over 4 values, with a standard error of about 0.12. In 2, the form leaves a lasting rearrangement of the film.", "r²SCAN": -0.02, "LAK": -0.02, "HSE06": -0.02}, {"member": "In:Ga:Zn = 1:2:1, cooled at 10 K/ps", "note": "Over 9 values, with a standard error of about 0.08. In 3, the form leaves a lasting rearrangement of the film.", "r²SCAN": -0.07, "LAK": -0.08, "HSE06": -0.08}], "agreement": {"margin": 0.17, "all methods": {"on_each_member's_sign": {"agree": 0, "disagree": 0, "too_close_to_tell": 2}, "on_each_pair's_order": {"agree": 0, "disagree": 0, "too_close_to_tell": 1}}, "LAK against r²SCAN": {"on_each_member's_sign": {"agree": 0, "disagree": 0, "too_close_to_tell": 2}, "on_each_pair's_order": {"agree": 0, "disagree": 0, "too_close_to_tell": 1}, "mean_difference": -0.005, "mean_absolute_difference_as_percent_of_the_mean_size": null, "mean_absolute_difference_in_changes_between_members_as_percent_of_their_mean_size": null}, "HSE06 against r²SCAN": {"on_each_member's_sign": {"agree": 0, "disagree": 0, "too_close_to_tell": 2}, "on_each_pair's_order": {"agree": 0, "disagree": 0, "too_close_to_tell": 1}, "mean_difference": -0.005, "mean_absolute_difference_as_percent_of_the_mean_size": null, "mean_absolute_difference_in_changes_between_members_as_percent_of_their_mean_size": null}}}, {"quantity": "the mean over a film of the O 1s shift of a hydroxyl's O at charge +2, with the hole, in eV", "methods_and_checks": ["Plane-wave PAW DFT in VASP 6.6.1, with the potentials In_d, Ga_d_GW, Zn, O and H, at 450 eV, in a periodic amorphous cell of about 72 metal atoms, made self-consistent at the one k-point (¼, ¼, ¼). Each run begins with a rough one in PBEsol, which in a charged cell gives a BRMIX warning, as it starts from neutral atoms. Every run is a single point at a structure that r²SCAN relaxed in our DFT code, in a cell that a learned potential had quenched. A defect's structure is a minimum from a search about one site. It needn't be the lowest there, nor its charge the stable one. The cell has one defect for about 100 O, and a uniform background cancels any charge. Its O are matched to the perfect film's by the least movement, which also names any vacant site, and a distance from the defect is from the nearest of that site and its H. r²SCAN and LAK are meta-GGAs, and HSE06 is a screened hybrid. A shift is a core electron's binding energy, as XPS sees it, less its element's mean in the perfect cell. An initial-state shift has no hole, and is that of the depth of r²SCAN's 1s level, for the metals too. A shift with the hole comes from the cost in total energy of taking an electron from one atom's O 1s, In 3d, Ga 2p or Zn 2p shell and out of the cell, while the valence electrons relax, without spin, and the atoms and the other core electrons are held. That cost less the 1s level's depth is set against its mean over eight O, or two atoms of that metal, drawn at random from the perfect cell, and the difference is added to the initial-state shift. A defect's cell is aligned with the perfect one on the levels of the half of the atoms that lie furthest from the defect. The atoms described are any hydroxyl's O, the nearest metal to any H on metal and, where electrons are trapped, the nearby metal or pair of metals whose spheres gain most s electrons in r²SCAN. Beside an H, those must also match the metals that hold the electrons in our DFT code. If that leaves no O or no metal, the most changed one is added, which is that within 4 Å whose 1s level the defect moves most, up or down. In, Ga and Zn count as bonded to O within 2.65, 2.35 and 2.5 Å, and to H within 2.45, 2.2 and 2.25, and H to O within 1.3. An initial-state shift can have the wrong sign beside a defect: in our first 450 or so defects, r²SCAN's hole added 0.4 to 1.0 eV at a hydroxyl, and took 0.3 to 1.0 eV from a metal with trapped electrons, 0.2 ± 0.1 from a hydride's metal and 0.1 ± 0.2 from an O beside a vacancy. Beside a charged defect that was alone, with no free carriers, the shifts would be roughly 0.2 eV higher for each positive charge and lower for each negative one, which can be 100% of them, and that isn't added. The few drawn atoms leave the zero of the shifts with a hole unsure by about 0.04 eV, or 8% of a shift of 0.5 eV. In five defects' cells, a cutoff of 600 eV or four k-points moved r²SCAN's shifts by at most 0.01 eV, or 2% of their mean size. Between gases, such shifts were within about 5% of those of PySCF with all electrons, though each metal had only two or three gases. No larger cell was tried, and no second code has repeated a film. Against hydroxyls' measured O 1s shifts in eight crystalline hydroxides and oxyhydroxides, r²SCAN's were 14% (0.16 eV) off on average, mostly too small, which passes our bar of 25%. LAK's and HSE06's were 12% off. In amorphous InGaZnO₄, ZnGa₂O₄ and ZnAl₂O₄, seven separations of O 1s from a metal's line, less the same in that metal's own oxide, were 92% (0.23 eV) off in r²SCAN, which misses that bar, though the sources themselves scatter by 0.1 to 0.3 eV. The shifts of metal–metal bonds in GaSe and InSe had the right sign and were 33% too small, but are too few for a test. No shift at a vacancy or a hydride was checked. Sites with no such form, which can be most of them, give no value. Two sites that lead to one form count once, and a quantity is over those that have it in all its methods. The methods share their atoms, so they can agree on a difference that is only the sample's scatter."], "members": [{"member": "In:Ga:Zn = 2:1:1, cooled at 10 K/ps", "note": "Over 8 values, with a standard error of about 0.13. In 1, the form leaves a lasting rearrangement of the film.", "r²SCAN": 1.68, "LAK": 1.83, "HSE06": 1.7}, {"member": "In:Ga:Zn = 1:2:1, cooled at 10 K/ps", "note": "Over 8 values, with a standard error of about 0.15. In 2, the form leaves a lasting rearrangement of the film.", "r²SCAN": 1.47, "LAK": 1.6, "HSE06": 1.49}], "agreement": {"margin": 0.21, "all methods": {"on_each_member's_sign": {"agree": 2, "disagree": 0}, "on_each_pair's_order": {"agree": 0, "disagree": 0, "too_close_to_tell": 1}}, "LAK against r²SCAN": {"on_each_member's_sign": {"agree": 2, "disagree": 0}, "on_each_pair's_order": {"agree": 0, "disagree": 0, "too_close_to_tell": 1}, "mean_difference": 0.14, "mean_absolute_difference_as_percent_of_the_mean_size": 8.9, "mean_absolute_difference_in_changes_between_members_as_percent_of_their_mean_size": null}, "HSE06 against r²SCAN": {"on_each_member's_sign": {"agree": 2, "disagree": 0}, "on_each_pair's_order": {"agree": 0, "disagree": 0, "too_close_to_tell": 1}, "mean_difference": 0.02, "mean_absolute_difference_as_percent_of_the_mean_size": 1.3, "mean_absolute_difference_in_changes_between_members_as_percent_of_their_mean_size": null}}}, {"quantity": "the mean over a film of the O 1s shift of the most changed O within 4 Å at charge 0, with the hole, in eV", "methods_and_checks": ["Plane-wave PAW DFT in VASP 6.6.1, with the potentials In_d, Ga_d_GW, Zn, O and H, at 450 eV, in a periodic amorphous cell of about 72 metal atoms, made self-consistent at the one k-point (¼, ¼, ¼). Each run begins with a rough one in PBEsol, which in a charged cell gives a BRMIX warning, as it starts from neutral atoms. Every run is a single point at a structure that r²SCAN relaxed in our DFT code, in a cell that a learned potential had quenched. A defect's structure is a minimum from a search about one site. It needn't be the lowest there, nor its charge the stable one. The cell has one defect for about 100 O, and a uniform background cancels any charge. Its O are matched to the perfect film's by the least movement, which also names any vacant site, and a distance from the defect is from the nearest of that site and its H. r²SCAN and LAK are meta-GGAs, and HSE06 is a screened hybrid. A shift is a core electron's binding energy, as XPS sees it, less its element's mean in the perfect cell. An initial-state shift has no hole, and is that of the depth of r²SCAN's 1s level, for the metals too. A shift with the hole comes from the cost in total energy of taking an electron from one atom's O 1s, In 3d, Ga 2p or Zn 2p shell and out of the cell, while the valence electrons relax, without spin, and the atoms and the other core electrons are held. That cost less the 1s level's depth is set against its mean over eight O, or two atoms of that metal, drawn at random from the perfect cell, and the difference is added to the initial-state shift. A defect's cell is aligned with the perfect one on the levels of the half of the atoms that lie furthest from the defect. The atoms described are any hydroxyl's O, the nearest metal to any H on metal and, where electrons are trapped, the nearby metal or pair of metals whose spheres gain most s electrons in r²SCAN. Beside an H, those must also match the metals that hold the electrons in our DFT code. If that leaves no O or no metal, the most changed one is added, which is that within 4 Å whose 1s level the defect moves most, up or down. In, Ga and Zn count as bonded to O within 2.65, 2.35 and 2.5 Å, and to H within 2.45, 2.2 and 2.25, and H to O within 1.3. An initial-state shift can have the wrong sign beside a defect: in our first 450 or so defects, r²SCAN's hole added 0.4 to 1.0 eV at a hydroxyl, and took 0.3 to 1.0 eV from a metal with trapped electrons, 0.2 ± 0.1 from a hydride's metal and 0.1 ± 0.2 from an O beside a vacancy. Beside a charged defect that was alone, with no free carriers, the shifts would be roughly 0.2 eV higher for each positive charge and lower for each negative one, which can be 100% of them, and that isn't added. The few drawn atoms leave the zero of the shifts with a hole unsure by about 0.04 eV, or 8% of a shift of 0.5 eV. In five defects' cells, a cutoff of 600 eV or four k-points moved r²SCAN's shifts by at most 0.01 eV, or 2% of their mean size. Between gases, such shifts were within about 5% of those of PySCF with all electrons, though each metal had only two or three gases. No larger cell was tried, and no second code has repeated a film. Against hydroxyls' measured O 1s shifts in eight crystalline hydroxides and oxyhydroxides, r²SCAN's were 14% (0.16 eV) off on average, mostly too small, which passes our bar of 25%. LAK's and HSE06's were 12% off. In amorphous InGaZnO₄, ZnGa₂O₄ and ZnAl₂O₄, seven separations of O 1s from a metal's line, less the same in that metal's own oxide, were 92% (0.23 eV) off in r²SCAN, which misses that bar, though the sources themselves scatter by 0.1 to 0.3 eV. The shifts of metal–metal bonds in GaSe and InSe had the right sign and were 33% too small, but are too few for a test. No shift at a vacancy or a hydride was checked. Sites with no such form, which can be most of them, give no value. Two sites that lead to one form count once, and a quantity is over those that have it in all its methods. The methods share their atoms, so they can agree on a difference that is only the sample's scatter."], "members": [{"member": "In:Ga:Zn = 2:1:1, cooled at 10 K/ps", "note": "Over 8 values, with a standard error of about 0.13. In 2, the form leaves a lasting rearrangement of the film.", "r²SCAN": 0.03, "LAK": 0.01, "HSE06": 0.03}, {"member": "In:Ga:Zn = 1:2:1, cooled at 10 K/ps", "note": "Over 8 values, with a standard error of about 0.14. In 3, the form leaves a lasting rearrangement of the film.", "r²SCAN": -0.34, "LAK": -0.34, "HSE06": -0.35}], "agreement": {"margin": 0.2, "all methods": {"on_each_member's_sign": {"agree": 1, "disagree": 0, "too_close_to_tell": 1}, "on_each_pair's_order": {"agree": 1, "disagree": 0}}, "LAK against r²SCAN": {"on_each_member's_sign": {"agree": 1, "disagree": 0, "too_close_to_tell": 1}, "on_each_pair's_order": {"agree": 1, "disagree": 0}, "mean_difference": -0.01, "mean_absolute_difference_as_percent_of_the_mean_size": null, "mean_absolute_difference_in_changes_between_members_as_percent_of_their_mean_size": 5.4}, "HSE06 against r²SCAN": {"on_each_member's_sign": {"agree": 1, "disagree": 0, "too_close_to_tell": 1}, "on_each_pair's_order": {"agree": 1, "disagree": 0}, "mean_difference": -0.005, "mean_absolute_difference_as_percent_of_the_mean_size": null, "mean_absolute_difference_in_changes_between_members_as_percent_of_their_mean_size": 2.7}}}, {"quantity": "the mean over a film of the Zn 2p shift of the nearest metal to an H on metal at charge 0, with the hole, in eV", "methods_and_checks": ["Plane-wave PAW DFT in VASP 6.6.1, with the potentials In_d, Ga_d_GW, Zn, O and H, at 450 eV, in a periodic amorphous cell of about 72 metal atoms, made self-consistent at the one k-point (¼, ¼, ¼). Each run begins with a rough one in PBEsol, which in a charged cell gives a BRMIX warning, as it starts from neutral atoms. Every run is a single point at a structure that r²SCAN relaxed in our DFT code, in a cell that a learned potential had quenched. A defect's structure is a minimum from a search about one site. It needn't be the lowest there, nor its charge the stable one. The cell has one defect for about 100 O, and a uniform background cancels any charge. Its O are matched to the perfect film's by the least movement, which also names any vacant site, and a distance from the defect is from the nearest of that site and its H. r²SCAN and LAK are meta-GGAs, and HSE06 is a screened hybrid. A shift is a core electron's binding energy, as XPS sees it, less its element's mean in the perfect cell. An initial-state shift has no hole, and is that of the depth of r²SCAN's 1s level, for the metals too. A shift with the hole comes from the cost in total energy of taking an electron from one atom's O 1s, In 3d, Ga 2p or Zn 2p shell and out of the cell, while the valence electrons relax, without spin, and the atoms and the other core electrons are held. That cost less the 1s level's depth is set against its mean over eight O, or two atoms of that metal, drawn at random from the perfect cell, and the difference is added to the initial-state shift. A defect's cell is aligned with the perfect one on the levels of the half of the atoms that lie furthest from the defect. The atoms described are any hydroxyl's O, the nearest metal to any H on metal and, where electrons are trapped, the nearby metal or pair of metals whose spheres gain most s electrons in r²SCAN. Beside an H, those must also match the metals that hold the electrons in our DFT code. If that leaves no O or no metal, the most changed one is added, which is that within 4 Å whose 1s level the defect moves most, up or down. In, Ga and Zn count as bonded to O within 2.65, 2.35 and 2.5 Å, and to H within 2.45, 2.2 and 2.25, and H to O within 1.3. An initial-state shift can have the wrong sign beside a defect: in our first 450 or so defects, r²SCAN's hole added 0.4 to 1.0 eV at a hydroxyl, and took 0.3 to 1.0 eV from a metal with trapped electrons, 0.2 ± 0.1 from a hydride's metal and 0.1 ± 0.2 from an O beside a vacancy. Beside a charged defect that was alone, with no free carriers, the shifts would be roughly 0.2 eV higher for each positive charge and lower for each negative one, which can be 100% of them, and that isn't added. The few drawn atoms leave the zero of the shifts with a hole unsure by about 0.04 eV, or 8% of a shift of 0.5 eV. In five defects' cells, a cutoff of 600 eV or four k-points moved r²SCAN's shifts by at most 0.01 eV, or 2% of their mean size. Between gases, such shifts were within about 5% of those of PySCF with all electrons, though each metal had only two or three gases. No larger cell was tried, and no second code has repeated a film. Against hydroxyls' measured O 1s shifts in eight crystalline hydroxides and oxyhydroxides, r²SCAN's were 14% (0.16 eV) off on average, mostly too small, which passes our bar of 25%. LAK's and HSE06's were 12% off. In amorphous InGaZnO₄, ZnGa₂O₄ and ZnAl₂O₄, seven separations of O 1s from a metal's line, less the same in that metal's own oxide, were 92% (0.23 eV) off in r²SCAN, which misses that bar, though the sources themselves scatter by 0.1 to 0.3 eV. The shifts of metal–metal bonds in GaSe and InSe had the right sign and were 33% too small, but are too few for a test. No shift at a vacancy or a hydride was checked. Sites with no such form, which can be most of them, give no value. Two sites that lead to one form count once, and a quantity is over those that have it in all its methods. The methods share their atoms, so they can agree on a difference that is only the sample's scatter."], "members": [{"member": "In:Ga:Zn = 2:1:1, cooled at 10 K/ps", "note": "Over 4 values, with a standard error of about 0.08.", "r²SCAN": 0.36, "LAK": 0.36, "HSE06": 0.37}, {"member": "In:Ga:Zn = 1:2:1, cooled at 10 K/ps", "note": "Over 4 values, with a standard error of about 0.21. In 2, the form leaves a lasting rearrangement of the film.", "r²SCAN": 0.13, "LAK": 0.11, "HSE06": 0.12}], "agreement": {"margin": 0.3, "all methods": {"on_each_member's_sign": {"agree": 1, "disagree": 0, "too_close_to_tell": 1}, "on_each_pair's_order": {"agree": 0, "disagree": 0, "too_close_to_tell": 1}}, "LAK against r²SCAN": {"on_each_member's_sign": {"agree": 1, "disagree": 0, "too_close_to_tell": 1}, "on_each_pair's_order": {"agree": 0, "disagree": 0, "too_close_to_tell": 1}, "mean_difference": -0.01, "mean_absolute_difference_as_percent_of_the_mean_size": null, "mean_absolute_difference_in_changes_between_members_as_percent_of_their_mean_size": null}, "HSE06 against r²SCAN": {"on_each_member's_sign": {"agree": 1, "disagree": 0, "too_close_to_tell": 1}, "on_each_pair's_order": {"agree": 0, "disagree": 0, "too_close_to_tell": 1}, "mean_difference": 0.0, "mean_absolute_difference_as_percent_of_the_mean_size": null, "mean_absolute_difference_in_changes_between_members_as_percent_of_their_mean_size": null}}}, {"quantity": "the mean over a film of the change from the perfect film in the mean initial-state shift of the O other than a hydroxyl's within 4 Å of the defect at charge +2, in eV", "methods_and_checks": ["Plane-wave PAW DFT in VASP 6.6.1, with the potentials In_d, Ga_d_GW, Zn, O and H, at 450 eV, in a periodic amorphous cell of about 72 metal atoms, made self-consistent at the one k-point (¼, ¼, ¼). Each run begins with a rough one in PBEsol, which in a charged cell gives a BRMIX warning, as it starts from neutral atoms. Every run is a single point at a structure that r²SCAN relaxed in our DFT code, in a cell that a learned potential had quenched. A defect's structure is a minimum from a search about one site. It needn't be the lowest there, nor its charge the stable one. The cell has one defect for about 100 O, and a uniform background cancels any charge. Its O are matched to the perfect film's by the least movement, which also names any vacant site, and a distance from the defect is from the nearest of that site and its H. r²SCAN and LAK are meta-GGAs, and HSE06 is a screened hybrid. A shift is a core electron's binding energy, as XPS sees it, less its element's mean in the perfect cell. An initial-state shift has no hole, and is that of the depth of r²SCAN's 1s level, for the metals too. A shift with the hole comes from the cost in total energy of taking an electron from one atom's O 1s, In 3d, Ga 2p or Zn 2p shell and out of the cell, while the valence electrons relax, without spin, and the atoms and the other core electrons are held. That cost less the 1s level's depth is set against its mean over eight O, or two atoms of that metal, drawn at random from the perfect cell, and the difference is added to the initial-state shift. A defect's cell is aligned with the perfect one on the levels of the half of the atoms that lie furthest from the defect. The atoms described are any hydroxyl's O, the nearest metal to any H on metal and, where electrons are trapped, the nearby metal or pair of metals whose spheres gain most s electrons in r²SCAN. Beside an H, those must also match the metals that hold the electrons in our DFT code. If that leaves no O or no metal, the most changed one is added, which is that within 4 Å whose 1s level the defect moves most, up or down. In, Ga and Zn count as bonded to O within 2.65, 2.35 and 2.5 Å, and to H within 2.45, 2.2 and 2.25, and H to O within 1.3. An initial-state shift can have the wrong sign beside a defect: in our first 450 or so defects, r²SCAN's hole added 0.4 to 1.0 eV at a hydroxyl, and took 0.3 to 1.0 eV from a metal with trapped electrons, 0.2 ± 0.1 from a hydride's metal and 0.1 ± 0.2 from an O beside a vacancy. Beside a charged defect that was alone, with no free carriers, the shifts would be roughly 0.2 eV higher for each positive charge and lower for each negative one, which can be 100% of them, and that isn't added. The few drawn atoms leave the zero of the shifts with a hole unsure by about 0.04 eV, or 8% of a shift of 0.5 eV. In five defects' cells, a cutoff of 600 eV or four k-points moved r²SCAN's shifts by at most 0.01 eV, or 2% of their mean size. Between gases, such shifts were within about 5% of those of PySCF with all electrons, though each metal had only two or three gases. No larger cell was tried, and no second code has repeated a film. Against hydroxyls' measured O 1s shifts in eight crystalline hydroxides and oxyhydroxides, r²SCAN's were 14% (0.16 eV) off on average, mostly too small, which passes our bar of 25%. LAK's and HSE06's were 12% off. In amorphous InGaZnO₄, ZnGa₂O₄ and ZnAl₂O₄, seven separations of O 1s from a metal's line, less the same in that metal's own oxide, were 92% (0.23 eV) off in r²SCAN, which misses that bar, though the sources themselves scatter by 0.1 to 0.3 eV. The shifts of metal–metal bonds in GaSe and InSe had the right sign and were 33% too small, but are too few for a test. No shift at a vacancy or a hydride was checked. Sites with no such form, which can be most of them, give no value. Two sites that lead to one form count once, and a quantity is over those that have it in all its methods. The methods share their atoms, so they can agree on a difference that is only the sample's scatter."], "members": [{"member": "In:Ga:Zn = 2:1:1, cooled at 10 K/ps", "note": "Over 8 values, with a standard error of about 0.02. In 1, the form leaves a lasting rearrangement of the film.", "r²SCAN": 0.17}, {"member": "In:Ga:Zn = 1:2:1, cooled at 10 K/ps", "note": "Over 8 values, with a standard error of about 0.03. In 2, the form leaves a lasting rearrangement of the film.", "r²SCAN": 0.19}]}, {"quantity": "the mean over a film of the change from the perfect film in the mean initial-state shift of the O within 4 Å of the defect at charge 0, in eV", "methods_and_checks": ["Plane-wave PAW DFT in VASP 6.6.1, with the potentials In_d, Ga_d_GW, Zn, O and H, at 450 eV, in a periodic amorphous cell of about 72 metal atoms, made self-consistent at the one k-point (¼, ¼, ¼). Each run begins with a rough one in PBEsol, which in a charged cell gives a BRMIX warning, as it starts from neutral atoms. Every run is a single point at a structure that r²SCAN relaxed in our DFT code, in a cell that a learned potential had quenched. A defect's structure is a minimum from a search about one site. It needn't be the lowest there, nor its charge the stable one. The cell has one defect for about 100 O, and a uniform background cancels any charge. Its O are matched to the perfect film's by the least movement, which also names any vacant site, and a distance from the defect is from the nearest of that site and its H. r²SCAN and LAK are meta-GGAs, and HSE06 is a screened hybrid. A shift is a core electron's binding energy, as XPS sees it, less its element's mean in the perfect cell. An initial-state shift has no hole, and is that of the depth of r²SCAN's 1s level, for the metals too. A shift with the hole comes from the cost in total energy of taking an electron from one atom's O 1s, In 3d, Ga 2p or Zn 2p shell and out of the cell, while the valence electrons relax, without spin, and the atoms and the other core electrons are held. That cost less the 1s level's depth is set against its mean over eight O, or two atoms of that metal, drawn at random from the perfect cell, and the difference is added to the initial-state shift. A defect's cell is aligned with the perfect one on the levels of the half of the atoms that lie furthest from the defect. The atoms described are any hydroxyl's O, the nearest metal to any H on metal and, where electrons are trapped, the nearby metal or pair of metals whose spheres gain most s electrons in r²SCAN. Beside an H, those must also match the metals that hold the electrons in our DFT code. If that leaves no O or no metal, the most changed one is added, which is that within 4 Å whose 1s level the defect moves most, up or down. In, Ga and Zn count as bonded to O within 2.65, 2.35 and 2.5 Å, and to H within 2.45, 2.2 and 2.25, and H to O within 1.3. An initial-state shift can have the wrong sign beside a defect: in our first 450 or so defects, r²SCAN's hole added 0.4 to 1.0 eV at a hydroxyl, and took 0.3 to 1.0 eV from a metal with trapped electrons, 0.2 ± 0.1 from a hydride's metal and 0.1 ± 0.2 from an O beside a vacancy. Beside a charged defect that was alone, with no free carriers, the shifts would be roughly 0.2 eV higher for each positive charge and lower for each negative one, which can be 100% of them, and that isn't added. The few drawn atoms leave the zero of the shifts with a hole unsure by about 0.04 eV, or 8% of a shift of 0.5 eV. In five defects' cells, a cutoff of 600 eV or four k-points moved r²SCAN's shifts by at most 0.01 eV, or 2% of their mean size. Between gases, such shifts were within about 5% of those of PySCF with all electrons, though each metal had only two or three gases. No larger cell was tried, and no second code has repeated a film. Against hydroxyls' measured O 1s shifts in eight crystalline hydroxides and oxyhydroxides, r²SCAN's were 14% (0.16 eV) off on average, mostly too small, which passes our bar of 25%. LAK's and HSE06's were 12% off. In amorphous InGaZnO₄, ZnGa₂O₄ and ZnAl₂O₄, seven separations of O 1s from a metal's line, less the same in that metal's own oxide, were 92% (0.23 eV) off in r²SCAN, which misses that bar, though the sources themselves scatter by 0.1 to 0.3 eV. The shifts of metal–metal bonds in GaSe and InSe had the right sign and were 33% too small, but are too few for a test. No shift at a vacancy or a hydride was checked. Sites with no such form, which can be most of them, give no value. Two sites that lead to one form count once, and a quantity is over those that have it in all its methods. The methods share their atoms, so they can agree on a difference that is only the sample's scatter."], "members": [{"member": "In:Ga:Zn = 2:1:1, cooled at 10 K/ps", "note": "Over 8 values, with a standard error of about 0.04. In 2, the form leaves a lasting rearrangement of the film.", "r²SCAN": 0.02}, {"member": "In:Ga:Zn = 1:2:1, cooled at 10 K/ps", "note": "Over 8 values, with a standard error of about 0.02. In 3, the form leaves a lasting rearrangement of the film.", "r²SCAN": 0.01}]}, {"quantity": "the mean over a film of the change from the perfect film in the number of the cell's O other than a hydroxyl's with an initial-state shift of over +0.8 eV at charge +2", "methods_and_checks": ["Plane-wave PAW DFT in VASP 6.6.1, with the potentials In_d, Ga_d_GW, Zn, O and H, at 450 eV, in a periodic amorphous cell of about 72 metal atoms, made self-consistent at the one k-point (¼, ¼, ¼). Each run begins with a rough one in PBEsol, which in a charged cell gives a BRMIX warning, as it starts from neutral atoms. Every run is a single point at a structure that r²SCAN relaxed in our DFT code, in a cell that a learned potential had quenched. A defect's structure is a minimum from a search about one site. It needn't be the lowest there, nor its charge the stable one. The cell has one defect for about 100 O, and a uniform background cancels any charge. Its O are matched to the perfect film's by the least movement, which also names any vacant site, and a distance from the defect is from the nearest of that site and its H. r²SCAN and LAK are meta-GGAs, and HSE06 is a screened hybrid. A shift is a core electron's binding energy, as XPS sees it, less its element's mean in the perfect cell. An initial-state shift has no hole, and is that of the depth of r²SCAN's 1s level, for the metals too. A shift with the hole comes from the cost in total energy of taking an electron from one atom's O 1s, In 3d, Ga 2p or Zn 2p shell and out of the cell, while the valence electrons relax, without spin, and the atoms and the other core electrons are held. That cost less the 1s level's depth is set against its mean over eight O, or two atoms of that metal, drawn at random from the perfect cell, and the difference is added to the initial-state shift. A defect's cell is aligned with the perfect one on the levels of the half of the atoms that lie furthest from the defect. The atoms described are any hydroxyl's O, the nearest metal to any H on metal and, where electrons are trapped, the nearby metal or pair of metals whose spheres gain most s electrons in r²SCAN. Beside an H, those must also match the metals that hold the electrons in our DFT code. If that leaves no O or no metal, the most changed one is added, which is that within 4 Å whose 1s level the defect moves most, up or down. In, Ga and Zn count as bonded to O within 2.65, 2.35 and 2.5 Å, and to H within 2.45, 2.2 and 2.25, and H to O within 1.3. An initial-state shift can have the wrong sign beside a defect: in our first 450 or so defects, r²SCAN's hole added 0.4 to 1.0 eV at a hydroxyl, and took 0.3 to 1.0 eV from a metal with trapped electrons, 0.2 ± 0.1 from a hydride's metal and 0.1 ± 0.2 from an O beside a vacancy. Beside a charged defect that was alone, with no free carriers, the shifts would be roughly 0.2 eV higher for each positive charge and lower for each negative one, which can be 100% of them, and that isn't added. The few drawn atoms leave the zero of the shifts with a hole unsure by about 0.04 eV, or 8% of a shift of 0.5 eV. In five defects' cells, a cutoff of 600 eV or four k-points moved r²SCAN's shifts by at most 0.01 eV, or 2% of their mean size. Between gases, such shifts were within about 5% of those of PySCF with all electrons, though each metal had only two or three gases. No larger cell was tried, and no second code has repeated a film. Against hydroxyls' measured O 1s shifts in eight crystalline hydroxides and oxyhydroxides, r²SCAN's were 14% (0.16 eV) off on average, mostly too small, which passes our bar of 25%. LAK's and HSE06's were 12% off. In amorphous InGaZnO₄, ZnGa₂O₄ and ZnAl₂O₄, seven separations of O 1s from a metal's line, less the same in that metal's own oxide, were 92% (0.23 eV) off in r²SCAN, which misses that bar, though the sources themselves scatter by 0.1 to 0.3 eV. The shifts of metal–metal bonds in GaSe and InSe had the right sign and were 33% too small, but are too few for a test. No shift at a vacancy or a hydride was checked. Sites with no such form, which can be most of them, give no value. Two sites that lead to one form count once, and a quantity is over those that have it in all its methods. The methods share their atoms, so they can agree on a difference that is only the sample's scatter."], "members": [{"member": "In:Ga:Zn = 2:1:1, cooled at 10 K/ps", "note": "Over 8 values, with a standard error of about 0.46. In 1, the form leaves a lasting rearrangement of the film.", "r²SCAN": 0.5}, {"member": "In:Ga:Zn = 1:2:1, cooled at 10 K/ps", "note": "Over 8 values, with a standard error of about 0.42. In 2, the form leaves a lasting rearrangement of the film.", "r²SCAN": 1.5}]}, {"quantity": "the mean over a film of the change from the perfect film in the number of the cell's O with an initial-state shift of over +0.8 eV at charge 0", "methods_and_checks": ["Plane-wave PAW DFT in VASP 6.6.1, with the potentials In_d, Ga_d_GW, Zn, O and H, at 450 eV, in a periodic amorphous cell of about 72 metal atoms, made self-consistent at the one k-point (¼, ¼, ¼). Each run begins with a rough one in PBEsol, which in a charged cell gives a BRMIX warning, as it starts from neutral atoms. Every run is a single point at a structure that r²SCAN relaxed in our DFT code, in a cell that a learned potential had quenched. A defect's structure is a minimum from a search about one site. It needn't be the lowest there, nor its charge the stable one. The cell has one defect for about 100 O, and a uniform background cancels any charge. Its O are matched to the perfect film's by the least movement, which also names any vacant site, and a distance from the defect is from the nearest of that site and its H. r²SCAN and LAK are meta-GGAs, and HSE06 is a screened hybrid. A shift is a core electron's binding energy, as XPS sees it, less its element's mean in the perfect cell. An initial-state shift has no hole, and is that of the depth of r²SCAN's 1s level, for the metals too. A shift with the hole comes from the cost in total energy of taking an electron from one atom's O 1s, In 3d, Ga 2p or Zn 2p shell and out of the cell, while the valence electrons relax, without spin, and the atoms and the other core electrons are held. That cost less the 1s level's depth is set against its mean over eight O, or two atoms of that metal, drawn at random from the perfect cell, and the difference is added to the initial-state shift. A defect's cell is aligned with the perfect one on the levels of the half of the atoms that lie furthest from the defect. The atoms described are any hydroxyl's O, the nearest metal to any H on metal and, where electrons are trapped, the nearby metal or pair of metals whose spheres gain most s electrons in r²SCAN. Beside an H, those must also match the metals that hold the electrons in our DFT code. If that leaves no O or no metal, the most changed one is added, which is that within 4 Å whose 1s level the defect moves most, up or down. In, Ga and Zn count as bonded to O within 2.65, 2.35 and 2.5 Å, and to H within 2.45, 2.2 and 2.25, and H to O within 1.3. An initial-state shift can have the wrong sign beside a defect: in our first 450 or so defects, r²SCAN's hole added 0.4 to 1.0 eV at a hydroxyl, and took 0.3 to 1.0 eV from a metal with trapped electrons, 0.2 ± 0.1 from a hydride's metal and 0.1 ± 0.2 from an O beside a vacancy. Beside a charged defect that was alone, with no free carriers, the shifts would be roughly 0.2 eV higher for each positive charge and lower for each negative one, which can be 100% of them, and that isn't added. The few drawn atoms leave the zero of the shifts with a hole unsure by about 0.04 eV, or 8% of a shift of 0.5 eV. In five defects' cells, a cutoff of 600 eV or four k-points moved r²SCAN's shifts by at most 0.01 eV, or 2% of their mean size. Between gases, such shifts were within about 5% of those of PySCF with all electrons, though each metal had only two or three gases. No larger cell was tried, and no second code has repeated a film. Against hydroxyls' measured O 1s shifts in eight crystalline hydroxides and oxyhydroxides, r²SCAN's were 14% (0.16 eV) off on average, mostly too small, which passes our bar of 25%. LAK's and HSE06's were 12% off. In amorphous InGaZnO₄, ZnGa₂O₄ and ZnAl₂O₄, seven separations of O 1s from a metal's line, less the same in that metal's own oxide, were 92% (0.23 eV) off in r²SCAN, which misses that bar, though the sources themselves scatter by 0.1 to 0.3 eV. The shifts of metal–metal bonds in GaSe and InSe had the right sign and were 33% too small, but are too few for a test. No shift at a vacancy or a hydride was checked. Sites with no such form, which can be most of them, give no value. Two sites that lead to one form count once, and a quantity is over those that have it in all its methods. The methods share their atoms, so they can agree on a difference that is only the sample's scatter."], "members": [{"member": "In:Ga:Zn = 2:1:1, cooled at 10 K/ps", "note": "Over 8 values, with a standard error of about 0.40. In 2, the form leaves a lasting rearrangement of the film.", "r²SCAN": -0.12}, {"member": "In:Ga:Zn = 1:2:1, cooled at 10 K/ps", "note": "Over 8 values, with a standard error of about 0.38. In 3, the form leaves a lasting rearrangement of the film.", "r²SCAN": 0.0}]}]}